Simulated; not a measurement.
{"formula": "C22H10Br2F4", "space_group": "P-1", "property": "band gap", "method": {"name": "HSE06, without phonons or spin–orbit coupling, but for the values that name the coupling", "program": "dft", "known_error": ""}, "notes": ["Coordinates of k are in the reciprocal axes of the conventional cell."], "structure": {"cell": {"a": 6.872, "b": 8.193, "c": 8.595, "alpha": 116.29, "beta": 89.99, "gamma": 102.22}, "sites": [["C", "2i", 0.0006, 0.4173, 0.1119], ["C", "2i", 0.071, 0.6911, 0.0632], ["C", "2i", 0.0721, 0.6093, 0.174], ["C", "2i", 0.3046, 0.1921, 0.5656], ["C", "2i", 0.3208, 0.1217, 0.6841], ["C", "2i", 0.3659, 0.3832, 0.6175], ["C", "2i", 0.3968, 0.2422, 0.8583], ["C", "2i", 0.4106, 0.1754, 0.9847], ["C", "2i", 0.4468, 0.5086, 0.7894], ["C", "2i", 0.4614, 0.4379, 0.9121], ["C", "2i", 0.4862, 0.2944, 0.153], ["H", "2i", 0.2433, 0.0967, 0.4318], ["H", "2i", 0.2745, 0.9723, 0.6426], ["H", "2i", 0.3494, 0.4378, 0.5254], ["H", "2i", 0.3569, 0.0268, 0.9439], ["H", "2i", 0.4949, 0.2412, 0.2476], ["Br", "2i", 0.0055, 0.6915, 0.7372], ["F", "2i", 0.1395, 0.8758, 0.1278], ["F", "2i", 0.1439, 0.718, 0.3407]], "relaxed_in": "r²SCAN+rVV10", "starting_structure": "a measured one from the Crystallography Open Database"}, "values": {"band_gap_eV": 3.19, "gap_type": "direct", "valence_top_at": "zone-boundary point k = (0.5, −0.5, 0)", "conduction_bottom_at": "zone-boundary point k = (0.5, −0.5, 0)", "least_direct_gap_eV": 3.19, "band_gap_with_spin_orbit_eV": 3.19}, "ground_state": {"method": "r²SCAN+rVV10", "program": "dft", "energy_above_hull_meV_per_atom": 241, "band_gap_eV": 2.63, "magnetic_order": "none"}, "notes_on_the_results": {"notes": ["Spin–orbit coupling doesn't change the gap in r²SCAN on this structure, and so is taken not to change HSE06's."]}, "run_times": {"this_property": ["HSE06 single point with band energies (38 atoms, 24 k-points, bands at 4 k-points): 31 s on 16 vCPUs (AMD EPYC).", "r²SCAN single point, 2 runs (38 atoms): 6 s (24 k-points) and 15 s (120 k-points) on 16 vCPUs (AMD EPYC).", "r²SCAN single point with band energies, 2 runs (38 atoms, 24 k-points): 9 s (bands at 48 k-points) and 21 s (bands at 107 k-points) on 16 vCPUs (AMD EPYC).", "r²SCAN+SOC single point with band energies (38 atoms, 24 k-points, with a search for the band edges over many further k-points): 24 s on 16 vCPUs (AMD EPYC).", "Together these used 28 vCPU-minutes.", "Of these, the runs added for a study of the band edges with spin–orbit coupling (methods run: r²SCAN, r²SCAN+SOC) used 20 vCPU-minutes.", "A calculation may also rest on runs that weren't added for it."]}}